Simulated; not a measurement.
{"material": "amorphous Al₀.₅Ti₀.₅O₁.₅N₀.₁₇ on monolayer WSe₂", "family": "amorphous insulators on monolayer channels", "design": {"channel": "WSe2", "host": "Al", "guest": "Ti", "share": 0.5, "nitrogen": 0.1}, "what": "one periodic stack of amorphous Al₀.₅Ti₀.₅O₁.₅N₀.₁₇ and monolayer WSe₂, with two interfaces", "formula": "Al25Ti25W12H8N9O78Se24", "method": "A stack is periodic, with one perfect trigonal prismatic sheet of 12 formula units between the two faces of a film of the insulator. The film was melted and quenched alone by the learned potential PET-MAD, with every mass set to 25 u, and four hydrogens on each face, which extra anions balance (two H₂O in an oxide). Restraints kept it within 21 Å, the anions apart, and each hydrogen on an anion near its face. That potential, with D3's dispersion, laid the sheet on the film and set the stack's height. Then r²SCAN+rVV10 relaxed its atoms for up to about eight steps at Γ, and r²SCAN at one other k-point lined up the sheet and the film's middle by the potentials at their atoms. The insulator's edges are medians over 6 cells of the glass alone, which PET-MAD quenched and r²SCAN relaxed. They are from PBE0 with 1/ε∞ of exact exchange, in one snapshot of PET-MAD's zero-point and 300 K vibrations. The sheet is cut from the 2H crystal, as r²SCAN+rVV10 relaxes that. Its edges are the free sheet's in HSE06, each moved as spin–orbit coupling moves r²SCAN's. The code is our DFT code, but for the crystal, the spin–orbit shifts and the glass's ε∞, which are VASP's.", "check_against_measurements": {"summary": "This method failed its check, against 20 barriers for holes by photoemission on MoS₂ and WS₂ of one or more layers. A change of insulator was 1.31 eV off (root mean square), where 0.5 was allowed and predicting no change gives 1.28. The values were 1.0 eV off, and the worst, one each of TiO₂ and ZnO, 2.5 eV. Three changes of channel on silica were 0.95 eV off, against 0.57. Six conduction edges by internal photoemission were from 0.4 eV too low to 1.4 eV too high. These figures are from before hydrogen was tethered to the anions in the melt. The channel's gap, which the barrier for electrons subtracts, is unchecked, as are the density, the permittivity and the bonds.", "properties": {}}, "caveats": ["The barriers rest on the dipoles of the film's faces, which the potential and the assumed amount of hydrogen set, and the standard errors leave that out. The potential feels no long-range field, and nothing keeps a film unpolarised. So a stack's barriers are for the film's middle, between faces whose own can differ by 2 eV. An insulator that is grown on a sheet may meet it quite differently, and its screening of the sheet's gap isn't included.", "A stack has a gap if r²SCAN gives it over 0.3 eV at its one k-point. The others are averaged in, and the mean is unsound if they are the majority.", "By our own rule, a cell is partly crystallised if its cations' strongest Bragg peak is over half a perfect crystal's. Glassy ones have 0.15 to 0.4 of it, and some lie between.", "The hybrid's gaps of these glasses can miss those of real films by about 2 eV either way. Silica's is 9.9 eV against a measured 8.9 (Afanas'ev and Stesmans, 2000).", "The quick quench leaves defects in some films, such as molecules of water, or silicon with under four anions."], "this_stack": {"electron_barrier_ev": 0.368, "hole_barrier_ev": 2.741, "r2scan_gap_at_one_k_point_ev": 1.214}, "mean_of_all_stacks": {"electron_barrier_ev": 0.276, "hole_barrier_ev": 2.832, "percent_with_a_gap": 100.0}, "partly_crystallised": false, "strongest_bragg_peak_of_the_cations": 0.164, "closest_pair_across_without_hydrogen": {"atoms": "Se–O", "angstrom": 2.91}, "hydrogens_on_no_anion": 0, "oxygens_with_two_or_more_hydrogens": 0, "quench_ps": 14.7, "structure_from_learned_potential": {"lattice_angstrom": [[11.424, 0.0, 0.0], [-5.712, 9.894, 0.0], [0.0, 0.0, 24.48]], "sites_fractional": [["W", 0.1706, 0.6647, 0.0606], ["Se", 0.8375, 0.3305, 0.9924], ["Se", 0.837, 0.3302, 0.1285], ["W", 0.3371, 0.9976, 0.0608], ["Se", 0.0035, 0.6638, 0.9928], ["Se", 0.0029, 0.6632, 0.1286], ["W", 0.1702, 0.1632, 0.0603], ["Se", 0.8377, 0.8297, 0.9924], ["Se", 0.8372, 0.8303, 0.1289], ["W", 0.3365, 0.4968, 0.0604], ["Se", 0.0044, 0.1646, 0.9924], ["Se", 0.0036, 0.1641, 0.1281], ["W", 0.5045, 0.8311, 0.0608], ["Se", 0.1701, 0.498, 0.9929], ["Se", 0.1712, 0.4985, 0.1278], ["W", 0.5026, 0.3291, 0.0598], ["Se", 0.1702, 0.9963, 0.9926], ["Se", 0.1703, 0.9976, 0.1288], ["W", 0.6718, 0.6636, 0.0609], ["Se", 0.3363, 0.3299, 0.9924], ["Se", 0.3365, 0.3301, 0.1278], ["W", 0.8379, 0.9965, 0.0601], ["Se", 0.5057, 0.6637, 0.9938], ["Se", 0.5035, 0.6633, 0.1285], ["W", 0.6706, 0.1637, 0.0602], ["Se", 0.3374, 0.8311, 0.9932], ["Se", 0.3379, 0.8314, 0.1287], ["W", 0.8364, 0.4965, 0.0604], ["Se", 0.5033, 0.1627, 0.992], ["Se", 0.5044, 0.1643, 0.1282], ["W", 0.0035, 0.8305, 0.0608], ["Se", 0.6704, 0.4971, 0.9924], ["Se", 0.6682, 0.4942, 0.1273], ["W", 0.0041, 0.3312, 0.0605], ["Se", 0.6707, 0.9965, 0.9924], ["Se", 0.6721, 0.9974, 0.1276], ["N", 0.8977, 0.2324, 0.5304], ["O", 0.6407, 0.6468, 0.4201], ["Al", 0.9561, 0.9888, 0.5601], ["O", 0.1588, 0.874, 0.6404], ["O", 0.8012, 0.9574, 0.684], ["O", 0.6098, 0.3567, 0.8047], ["O", 0.1561, 0.2166, 0.257], ["O", 0.0757, 0.089, 0.7109], ["Ti", 0.8686, 0.5989, 0.5191], ["Ti", 0.6082, 0.532, 0.2817], ["O", 0.2046, 0.055, 0.3238], ["O", 0.847, 0.1497, 0.2743], ["Al", 0.6314, 0.4661, 0.6569], ["O", 0.1373, 0.056, 0.538], ["O", 0.7011, 0.1382, 0.6269], ["O", 0.5418, 0.4165, 0.4803], ["Al", 0.6184, 0.161, 0.6889], ["Al", 0.6666, 0.5004, 0.4181], ["Ti", 0.9376, 0.2284, 0.7888], ["O", 0.6283, 0.1296, 0.5192], ["O", 0.4727, 0.6129, 0.5164], ["O", 0.9577, 0.2392, 0.7094], ["Al", 0.4489, 0.2066, 0.7886], ["Ti", 0.0707, 0.5492, 0.6053], ["O", 0.0777, 0.4042, 0.2366], ["O", 0.0597, 0.5155, 0.5252], ["O", 0.3482, 0.0761, 0.8428], ["O", 0.9037, 0.9884, 0.491], ["O", 0.8547, 0.1743, 0.4344], ["O", 0.5956, 0.2954, 0.6589], ["Ti", 0.7073, 0.9082, 0.756], ["Al", 0.6214, 0.2816, 0.3462], ["Al", 0.144, 0.9838, 0.6875], ["Ti", 0.1888, 0.4002, 0.3783], ["O", 0.787, 0.9913, 0.5756], ["Al", 0.1759, 0.1551, 0.768], ["O", 0.7493, 0.5648, 0.2394], ["Al", 0.9591, 0.1066, 0.673], ["N", 0.2802, 0.8091, 0.7948], ["O", 0.9608, 0.5131, 0.2987], ["Al", 0.2069, 0.9162, 0.809], ["O", 0.9898, 0.8264, 0.7113], ["Al", 0.0241, 0.2566, 0.2713], ["Al", 0.4817, 0.0299, 0.5587], ["O", 0.9234, 0.8553, 0.6051], ["O", 0.2903, 0.3469, 0.5529], ["O", 0.4428, 0.1895, 0.3384], ["O", 0.6219, 0.8604, 0.4923], ["Ti", 0.6731, 0.9583, 0.6316], ["O", 0.2157, 0.5794, 0.3594], ["O", 0.2639, 0.1523, 0.6413], ["O", 0.8381, 0.5966, 0.4433], ["O", 0.0385, 0.8541, 0.823], ["O", 0.3526, 0.8949, 0.3647], ["Ti", 0.4352, 0.2185, 0.6138], ["N", 0.8239, 0.0519, 0.7955], ["Ti", 0.6334, 0.5491, 0.7814], ["Al", 0.6941, 0.1522, 0.2708], ["O", 0.5241, 0.4259, 0.5998], ["Ti", 0.7127, 0.7801, 0.3623], ["Ti", 0.182, 0.7156, 0.5115], ["Al", 0.5432, 0.705, 0.4535], ["O", 0.4923, 0.7426, 0.3928], ["O", 0.4901, 0.106, 0.7451], ["Al", 0.8021, 0.4798, 0.2839], ["Al", 0.5388, 0.7686, 0.5533], ["Al", 0.4573, 0.4516, 0.5361], ["Al", 0.3666, 0.7206, 0.82], ["O", 0.2601, 0.4231, 0.881], ["O", 0.3428, 0.2828, 0.7824], ["O", 0.7529, 0.6501, 0.5395], ["N", 0.3192, 0.3656, 0.3592], ["O", 0.8823, 0.809, 0.3724], ["Al", 0.3022, 0.8585, 0.6254], ["O", 0.5615, 0.0252, 0.2361], ["Al", 0.1929, 0.1979, 0.5837], ["O", 0.0296, 0.2628, 0.3446], ["O", 0.1113, 0.2514, 0.8008], ["Ti", 0.8294, 0.1356, 0.3613], ["N", 0.7659, 0.3049, 0.7292], ["Ti", 0.7834, 0.2658, 0.5657], ["O", 0.0756, 0.7176, 0.3761], ["O", 0.5241, 0.8312, 0.7866], ["Al", 0.7558, 0.7233, 0.6033], ["Al", 0.9116, 0.7696, 0.7749], ["Ti", 0.7904, 0.0487, 0.4949], ["O", 0.6813, 0.1558, 0.3461], ["O", 0.2869, 0.722, 0.458], ["N", 0.4232, 0.1688, 0.5429], ["O", 0.4029, 0.1064, 0.4463], ["O", 0.973, 0.4418, 0.4136], ["O", 0.9962, 0.4649, 0.7697], ["O", 0.3747, 0.6899, 0.8883], ["O", 0.5049, 0.8888, 0.5855], ["O", 0.3106, 0.91, 0.5365], ["N", 0.3275, 0.7869, 0.6903], ["O", 0.0275, 0.1363, 0.6074], ["O", 0.6367, 0.702, 0.2989], ["O", 0.2369, 0.6998, 0.5877], ["Ti", 0.3103, 0.4297, 0.8119], ["Ti", 0.5699, 0.2647, 0.4862], ["O", 0.1481, 0.4971, 0.671], ["O", 0.0297, 0.6157, 0.6836], ["O", 0.7607, 0.9603, 0.3656], ["O", 0.436, 0.0428, 0.6307], ["O", 0.7807, 0.6202, 0.6508], ["Ti", 0.0001, 0.3634, 0.4718], ["Ti", 0.8016, 0.4054, 0.7898], ["O", 0.5651, 0.4944, 0.7173], ["O", 0.4468, 0.3817, 0.2591], ["Al", 0.976, 0.7324, 0.6492], ["O", 0.6465, 0.3174, 0.4191], ["O", 0.6092, 0.9879, 0.7064], ["Ti", 0.3204, 0.0278, 0.3777], ["O", 0.6934, 0.3045, 0.2718], ["O", 0.7446, 0.7603, 0.7745], ["N", 0.0541, 0.7654, 0.4938], ["O", 0.1621, 0.9628, 0.4259], ["Ti", 0.9958, 0.7769, 0.4185], ["O", 0.4939, 0.5357, 0.8221], ["O", 0.2326, 0.0326, 0.7538], ["O", 0.9734, 0.636, 0.588], ["O", 0.7526, 0.3952, 0.5274], ["O", 0.842, 0.2933, 0.8419], ["Al", 0.047, 0.5576, 0.3594], ["N", 0.676, 0.4736, 0.3407], ["O", 0.2825, 0.5655, 0.7806], ["Ti", 0.2457, 0.0107, 0.4967], ["O", 0.1529, 0.3668, 0.4511], ["O", 0.6197, 0.7528, 0.6119], ["Ti", 0.4312, 0.9103, 0.7438], ["Ti", 0.1891, 0.6337, 0.7228], ["Ti", 0.3257, 0.259, 0.3076], ["O", 0.823, 0.5859, 0.7841], ["Ti", 0.9437, 0.3951, 0.6977], ["Al", 0.3407, 0.7428, 0.3887], ["O", 0.9036, 0.3856, 0.6228], ["H", 0.1981, 0.256, 0.2223], ["H", 0.108, 0.0081, 0.3281], ["H", 0.0406, 0.4585, 0.251], ["H", 0.5389, 0.9337, 0.2427], ["H", 0.3774, 0.0821, 0.8801], ["H", 0.7717, 0.2192, 0.8623], ["H", 0.462, 0.7234, 0.9048], ["H", 0.301, 0.5166, 0.8952]]}, "structure_after_r2scan": {"lattice_angstrom": [[11.424, 0.0, 0.0], [-5.712, 9.894, 0.0], [0.0, 0.0, 24.48]], "sites_fractional": [["W", 0.1257, 0.5893, 0.059], ["Se", 0.7919, 0.2556, 0.9901], ["Se", 0.7926, 0.2546, 0.1265], ["W", 0.2921, 0.9228, 0.0592], ["Se", 0.9588, 0.589, 0.9907], ["Se", 0.9586, 0.5884, 0.1274], ["W", 0.1258, 0.0889, 0.0581], ["Se", 0.7928, 0.7549, 0.9905], ["Se", 0.7932, 0.757, 0.1275], ["W", 0.2921, 0.4218, 0.058], ["Se", 0.9593, 0.0889, 0.9897], ["Se", 0.9594, 0.0899, 0.1263], ["W", 0.4589, 0.7561, 0.059], ["Se", 0.126, 0.4242, 0.9899], ["Se", 0.1263, 0.4218, 0.1259], ["W", 0.4592, 0.2556, 0.058], ["Se", 0.1256, 0.9216, 0.9904], ["Se", 0.1255, 0.9232, 0.1271], ["W", 0.6278, 0.5887, 0.0596], ["Se", 0.292, 0.2553, 0.9897], ["Se", 0.2925, 0.2556, 0.1262], ["W", 0.7927, 0.9221, 0.0581], ["Se", 0.4623, 0.5891, 0.9921], ["Se", 0.4587, 0.5881, 0.1272], ["W", 0.6252, 0.0884, 0.0582], ["Se", 0.2913, 0.7565, 0.9914], ["Se", 0.2924, 0.7561, 0.1277], ["W", 0.7918, 0.4219, 0.0587], ["Se", 0.4578, 0.0879, 0.9899], ["Se", 0.4599, 0.0902, 0.1267], ["W", 0.9589, 0.7557, 0.0591], ["Se", 0.6265, 0.4229, 0.9902], ["Se", 0.6247, 0.42, 0.1271], ["W", 0.9598, 0.2563, 0.0578], ["Se", 0.6253, 0.9213, 0.9901], ["Se", 0.6267, 0.9225, 0.1263], ["N", 0.9068, 0.2507, 0.5311], ["O", 0.6437, 0.6599, 0.419], ["Al", 0.9658, 0.0069, 0.5613], ["O", 0.1658, 0.8916, 0.6416], ["O", 0.8115, 0.9776, 0.6848], ["O", 0.6273, 0.3793, 0.8061], ["O", 0.161, 0.2296, 0.2577], ["O", 0.0849, 0.1058, 0.7116], ["Ti", 0.8757, 0.6157, 0.5177], ["Ti", 0.6133, 0.5486, 0.2794], ["O", 0.2109, 0.0714, 0.3246], ["O", 0.8608, 0.1749, 0.2755], ["Al", 0.6414, 0.4816, 0.6576], ["O", 0.1464, 0.072, 0.5391], ["O", 0.7094, 0.1558, 0.6287], ["O", 0.5524, 0.4339, 0.4806], ["Al", 0.6321, 0.1799, 0.692], ["Al", 0.6737, 0.5173, 0.4159], ["Ti", 0.9507, 0.2501, 0.7888], ["O", 0.6366, 0.143, 0.5197], ["O", 0.4826, 0.6295, 0.5172], ["O", 0.9709, 0.2616, 0.7093], ["Al", 0.465, 0.231, 0.7905], ["Ti", 0.0794, 0.569, 0.6038], ["O", 0.1044, 0.4346, 0.244], ["O", 0.0736, 0.5335, 0.5266], ["O", 0.363, 0.1091, 0.8453], ["O", 0.9132, 0.0067, 0.4925], ["O", 0.8657, 0.1938, 0.4351], ["O", 0.6059, 0.3106, 0.6601], ["Ti", 0.72, 0.9264, 0.7565], ["Al", 0.6288, 0.2995, 0.3443], ["Al", 0.1501, 0.9976, 0.6901], ["Ti", 0.1981, 0.4203, 0.3788], ["O", 0.7949, 0.0113, 0.5764], ["Al", 0.19, 0.177, 0.7673], ["O", 0.7496, 0.5749, 0.2359], ["Al", 0.97, 0.1267, 0.6737], ["N", 0.3117, 0.8487, 0.8052], ["O", 0.9654, 0.5301, 0.2986], ["Al", 0.224, 0.9443, 0.8141], ["O", 0.9985, 0.8403, 0.7128], ["Al", 0.0376, 0.2791, 0.2732], ["Al", 0.4875, 0.0407, 0.5577], ["O", 0.9319, 0.8724, 0.6061], ["O", 0.3029, 0.3621, 0.5531], ["O", 0.4499, 0.2064, 0.3371], ["O", 0.6321, 0.876, 0.492], ["Ti", 0.6811, 0.9762, 0.6327], ["O", 0.2246, 0.5997, 0.3585], ["O", 0.275, 0.17, 0.6415], ["O", 0.8435, 0.6131, 0.442], ["O", 0.0531, 0.8751, 0.8254], ["O", 0.3619, 0.9141, 0.3666], ["Ti", 0.4454, 0.2332, 0.6143], ["N", 0.8364, 0.0739, 0.7947], ["Ti", 0.6487, 0.571, 0.782], ["Al", 0.7045, 0.1695, 0.2704], ["O", 0.5357, 0.4417, 0.6004], ["Ti", 0.7158, 0.7973, 0.3622], ["Ti", 0.194, 0.7354, 0.51], ["Al", 0.5492, 0.7203, 0.4534], ["O", 0.5043, 0.7627, 0.3921], ["O", 0.5024, 0.1279, 0.7467], ["Al", 0.8076, 0.4954, 0.2811], ["Al", 0.5523, 0.7862, 0.5536], ["Al", 0.4694, 0.4686, 0.5368], ["Al", 0.3843, 0.7425, 0.8232], ["O", 0.2786, 0.4351, 0.8814], ["O", 0.3575, 0.3045, 0.7811], ["O", 0.7609, 0.6684, 0.5393], ["N", 0.3266, 0.3828, 0.3589], ["O", 0.8856, 0.8266, 0.3743], ["Al", 0.3082, 0.8733, 0.6322], ["O", 0.5766, 0.0376, 0.2362], ["Al", 0.2027, 0.2146, 0.5842], ["O", 0.0401, 0.2799, 0.3467], ["O", 0.1258, 0.2741, 0.7989], ["Ti", 0.839, 0.1554, 0.3613], ["N", 0.7791, 0.3215, 0.7332], ["Ti", 0.7899, 0.2809, 0.5658], ["O", 0.0812, 0.7373, 0.3743], ["O", 0.5383, 0.8471, 0.7862], ["Al", 0.7655, 0.7392, 0.6037], ["Al", 0.9264, 0.7897, 0.7775], ["Ti", 0.7996, 0.0669, 0.4947], ["O", 0.6905, 0.1744, 0.3462], ["O", 0.2953, 0.7302, 0.4569], ["N", 0.4356, 0.1886, 0.5427], ["O", 0.4134, 0.1343, 0.4448], ["O", 0.9848, 0.4629, 0.4134], ["O", 0.0139, 0.4919, 0.7667], ["O", 0.4016, 0.7019, 0.8889], ["O", 0.5151, 0.9043, 0.5854], ["O", 0.3252, 0.9314, 0.5268], ["N", 0.3319, 0.8038, 0.6964], ["O", 0.0375, 0.1548, 0.6079], ["O", 0.6459, 0.7201, 0.2983], ["O", 0.244, 0.7271, 0.5884], ["Ti", 0.325, 0.4493, 0.812], ["Ti", 0.5806, 0.2837, 0.485], ["O", 0.1626, 0.5151, 0.6687], ["O", 0.0385, 0.628, 0.6814], ["O", 0.7686, 0.9798, 0.3651], ["O", 0.4391, 0.054, 0.6288], ["O", 0.7902, 0.6363, 0.6514], ["Ti", 0.0086, 0.3814, 0.4714], ["Ti", 0.8165, 0.4282, 0.7932], ["O", 0.5783, 0.5117, 0.7184], ["O", 0.4515, 0.3969, 0.2582], ["Al", 0.9843, 0.7479, 0.6498], ["O", 0.6555, 0.3375, 0.4174], ["O", 0.6192, 0.0075, 0.7077], ["Ti", 0.3282, 0.0467, 0.3773], ["O", 0.6998, 0.3196, 0.2711], ["O", 0.7597, 0.7797, 0.7758], ["N", 0.0568, 0.7712, 0.4928], ["O", 0.1726, 0.9797, 0.4272], ["Ti", 0.0013, 0.7934, 0.4182], ["O", 0.5084, 0.5564, 0.8216], ["O", 0.2421, 0.0505, 0.7555], ["O", 0.9779, 0.6511, 0.5878], ["O", 0.7621, 0.4102, 0.5262], ["O", 0.8701, 0.3262, 0.8432], ["Al", 0.0555, 0.5779, 0.3584], ["N", 0.6826, 0.491, 0.3383], ["O", 0.2938, 0.5875, 0.7827], ["Ti", 0.2622, 0.039, 0.4955], ["O", 0.1614, 0.3849, 0.4518], ["O", 0.631, 0.7708, 0.6129], ["Ti", 0.4423, 0.9311, 0.7486], ["Ti", 0.1971, 0.6359, 0.7226], ["Ti", 0.3316, 0.2758, 0.3065], ["O", 0.8389, 0.6062, 0.7862], ["Ti", 0.9473, 0.4125, 0.6965], ["Al", 0.3511, 0.7608, 0.3879], ["O", 0.9135, 0.4026, 0.622], ["H", 0.1969, 0.2561, 0.221], ["H", 0.1139, 0.0242, 0.3281], ["H", 0.0598, 0.4848, 0.2548], ["H", 0.5621, 0.9481, 0.2417], ["H", 0.3959, 0.1152, 0.8822], ["H", 0.8236, 0.2776, 0.8759], ["H", 0.4908, 0.7362, 0.9038], ["H", 0.3233, 0.5281, 0.8968]]}, "definitions": "The barrier for holes is the channel's valence edge less the insulator's, and that for electrons is the insulator's conduction edge less the channel's. By our own rule, the glass's valence edge passes over one filled level for every 20 anions, which in oxides usually puts it 0.2 to 0.7 eV under the highest, and with nitrogen can put it further. Its conduction edge passes over up to as many empty levels that are spread over fewer than ten atoms.", "run_times": ["r²SCAN and HSE06 on the channel in our DFT code, 2 runs (3 to 12 atoms): 24 to 45 s each on 16 vCPUs (AMD EPYC, Intel Xeon).", "melt, quench and vibrations of the glass with PET-MAD, 6 runs (112 atoms): 2,227 to 2,305 s each on 4 vCPUs (AMD EPYC).", "r²SCAN relaxation of the glass in our DFT code, 6 runs (112 atoms): 220 to 938 s each on 16 vCPUs (AMD EPYC).", "levels of the glass in our DFT code, once with HSE06 and twice with dielectric-dependent PBE0, 6 runs (112 atoms): 280 to 652 s each on 16 vCPUs (AMD EPYC).", "melt and quench of the film with PET-MAD, 16 runs (145 atoms): 2,297 to 2,906 s each on 4 vCPUs (AMD EPYC, Intel Xeon).", "relaxation of the sheet on the film with PET-MAD and D3, 16 runs (181 atoms): 449 to 1,106 s each on 4 vCPUs (AMD EPYC, Intel Xeon).", "r²SCAN+rVV10 relaxation of the stack in our DFT code, 16 runs (181 atoms): 94 to 203 s each on 16 vCPUs (AMD EPYC, Intel Xeon)."]}